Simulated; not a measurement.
{"formula": "CuCo4GaS8", "space_group": "F-43m", "property": "surface energy and band edges", "of": {"face": "(1 0 0)", "terminations": ["half a plane of Cu, with 2 S at 1.06 Å beneath it as cut", "half a plane of Cu, with 2 S at 1.06 Å beneath it as cut"]}, "method": {"name": "r²SCAN on a slab, with HSE06 for the band edges that are marked so", "program": "dft", "known_error": "In our tests on ten faces, ionisation energies were on average 0.4 eV off in HSE06 and 0.8 in r²SCAN, and up to 1.1 and 1.7 too low (MgO), and seven faces' affinities 0.3 and 0.4 eV off on average, and up to 0.9 and 1.2; the surface energy is untested."}, "notes": ["The slab has no spin, so any moment that Co would take up at the face is left out.", "The band edges are the crystal's own, and leave out the face's states in the gap, which either side may hold.", "The cut leaves half of one plane on each side, and a face that ends in a whole plane can have very different values.", "The cut breaks 8.8 Co–S (2.29 Å) and 4.4 Cu–S (2.29 Å) bonds per nm², for the two new faces together.", "The slab's two sides end in the same planes, but their atoms may lie differently, so its energy and stress are their means, and any pair of numbers has one for each.", "The slab is bare and stoichiometric. A learned potential (PET-OMat) chose its cut and starting positions, from which r²SCAN relaxed it, with its middle held. A reconstruction may have been missed.", "The remaining notes are on the crystal's structure and ground state.", "r²SCAN puts Cu's and Ag's filled d levels too high, so such a compound's gap is typically 0.6 to 1.1 eV too narrow, and can close."], "caution": "Some of these results are doubtful; see the notes after them.", "structure": {"cell": {"a": 9.534}, "sites": [["Cu", "4a", 0, 0, 0], ["Co", "16e", 0.6277, 0.6277, 0.6277], ["Ga", "4c", 0.25, 0.25, 0.25], ["S", "16e", 0.3886, 0.3886, 0.3886], ["S", "16e", 0.8615, 0.8615, 0.8615]], "relaxed_in": "r²SCAN", "starting_structure": "a guess, made by putting other elements into another crystal's structure, and relaxing or resizing it with learned potentials", "slab": {"atoms": 140, "thickness_A": 23.8, "surface_cell": {"a": 6.74, "b": 13.48, "gamma": 90.0}}}, "values": {"mean_surface_energy_J_per_m2": 0.76, "ionisation_energy_eV": [5.66, 5.6], "electron_affinity_eV": [4.75, 4.7], "ionisation_energy_hse06_eV": [5.89, 5.83], "electron_affinity_hse06_eV": [4.28, 4.23], "filled_surface_states_above_valence_top_eV": 0.28, "empty_surface_states_below_conduction_bottom_eV": 0.13, "mean_tensile_surface_stress_averaged_over_directions_N_per_m": 0.2, "outer_atoms_move_out_from_slab_middle_A": [{"Cu": -0.74}, {"Cu": -0.64}]}, "ground_state": {"method": "r²SCAN", "program": "dft", "energy_above_hull_meV_per_atom": 0, "magnetic_order": "none"}, "notes_on_the_results": {"notes": ["The band edges in HSE06 rest on its gap for the crystal, of 1.60 eV. If this gap lies between the filled and the empty d levels of Co, HSE06 may overstate it, since in pyrite it sets such levels over 1 eV farther apart than GW does (Zhang and Jiang, 2021, Front. Chem. 9, 747972).", "Another cut of this face, which the learned potential puts about as low or lower, wasn't calculated to the end or failed a check."]}, "run_times": {"this_property": ["The learned potential PET-OMat, first guess at the structure, which DFT may not use (14 atoms): 8 s on 4 vCPUs (AMD EPYC).", "The learned potential PET-OMat, screening and relaxations of candidate slabs, 5 runs (at most 128 atoms): from 79 s (1 face) to 4.3 min (7 faces) on 16 vCPUs, summing to 13 min.", "r²SCAN single point, 27 runs: from 17 s (14 atoms, 180 k-points) to 12 min (126 atoms, 36 k-points, cell with vacuum) on 16 vCPUs, summing to 62 min.", "r²SCAN single point, 8 runs (14 atoms): from 15 s (150 k-points) to 5.7 min (1,035 k-points) on 4 vCPUs (AMD EPYC), summing to 15 min.", "r²SCAN relaxation in a fixed cell, 8 runs (cell with vacuum): from 45 s (56 atoms, 12 k-points, 5 steps) to 3.5 min (84 atoms, 24 k-points, 5 steps) on 16 vCPUs (AMD EPYC), summing to 14 min.", "r²SCAN single point with band energies (140 atoms, 15 k-points, bands at 14 k-points, cell with vacuum): 8.2 min on 16 vCPUs (AMD EPYC).", "r²SCAN single point with band energies, 2 runs (14 atoms, bands at 1 k-point): 5 s (4×4×4 k-mesh) and 5 s (5×5×5 k-mesh) on 4 vCPUs (AMD EPYC).", "HSE06 single point with band energies (14 atoms, 4×4×4 k-mesh, bands at 3 k-points): 39 s on 16 vCPUs (AMD EPYC).", "HSE06 single point, 3 runs (cell with vacuum): from 3.6 min (56 atoms, 9 k-points) to 6.0 min (84 atoms, 6 k-points) on 16 vCPUs (AMD EPYC), summing to 14 min.", "Together these used 31 vCPU-hours.", "These runs were for 8 cuts of its faces together."]}}